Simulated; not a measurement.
{"title": "Diffusion of Si through Mo₃Al, by Mo vacancies", "series": ["Guests in Mo₃Al, on the Mo site", "Si in intermetallic compounds, on a host atom's site"], "method": "Plane-wave PAW DFT in our DFT code, in a neutral periodic cell of the ideal crystal, of fixed size, at 0 K, with no zero-point energy or spin–orbit coupling. The learned potential PET-MAD-S 1.6 proposed starting structures, and gives none of the values. r²SCAN relaxed them with quicker settings: a 2×2×2 k-mesh, a smearing of 0.2 eV, coarser grids, larger cores for a host's late metals, and plane waves that fade out around 390 eV. r²SCAN's energies are single points at those structures, on a 5×5×5 mesh (interpolated from a coarser one) with that cutoff at 450 eV and a search for lower electronic and magnetic states, and are extrapolated from a smearing of 0.1 eV to none. PBEsol, RPBE and optB86b-vdW gave single points on the coarse mesh, with spin only where r²SCAN has moments and with those structures stretched to each one's own lattice, and take r²SCAN's correction for the mesh.", "search": "The potential found 20 forms and tried 101 paths between them. r²SCAN then made 18 relaxations, screened the saddles that could matter by single points, and made 11 climbing-image elastic bands, from bent starts. No saddle's vibrations were calculated. The search allows one vacancy, within 4.7 Å of the guest, and at most one host atom on a wrong site, so it leaves out clusters of vacancies. This is diffusion through the perfect lattice, while in a real film grain boundaries are often much faster.", "definitions": "The migration barrier is the highest saddle of the lowest path found on which the guest can travel without end, over the defect's lowest form. The pair has to travel as a whole, so the vacancy must also get round the guest, or leave it and come back. A binding energy is positive where the two attract. The activation energies are the highest saddle over the lone guest on its site, with and without the cost of making the vacancy, and hold at low temperature while few guests are paired. But where a vacancy costs less than the binding energy, most guests on these sites are paired in equilibrium, so the one with equilibrium vacancies counts from the pair, and equals the migration barrier. Clusters aren't allowed for. A guest that prefers another sort of site has to pay that difference too. A removed host atom goes to a reservoir at either of two limits. Each is where the host meets that pure element (body-centred cubic Mo; face-centred cubic Al) or, if that comes first, where the other element's vacancies cost nothing. Each method has its own limits, which are named as in r²SCAN. These are outer bounds, which ignore antisites, the host's other compounds and any that the guest would form. A relaxation volume is by how much the defect would swell a free crystal, and directions are on the conventional cell's three axes.", "known_errors": "Against measurements, the main method's activation energies with equilibrium vacancies, taken at a pure element's chemical potential or midway between the two and not at these records' narrower limits, were 51% off on average (2.25 eV, and at worst 101% too high, for Mo in MoSi₂) for 10 cases in TiC, ZrC, NbC, NiAl, MoSi₂, TiSi₂, CoSi₂ and TiN, and 9 were too high. That misses our mark for the values. The other functionals erred alike. The cell's size and the search's limits explain a part. The rest, which wasn't tested, is probably that real samples are off stoichiometry, and diffuse by clusters of defects or along boundaries. So diffusion in a real film may be many decades faster. The barrier wasn't checked apart from the other terms. In tests, a final mesh 1.6 times as dense moved 9 barriers by 0.01 eV on average (0.4% of their size, and 0.03 eV at most), and 21 vacancies' formation energies by 0.03 eV on average (1.4% of their size, and 0.13 eV at most). Cells of twice the size moved 14 barriers by 0.09 eV on average (3.0% of their size, and 0.39 eV at most), and 12 vacancies' formation energies by 0.07 eV on average (2.3% of their size, and 0.29 eV at most). VASP in our DFT code's place moved 7 barriers by 0.01 eV on average (0.3% of their size, and 0.02 eV at most), and 4 vacancies' formation energies by 0.01 eV on average (0.3% of their size, and 0.02 eV at most). The search can miss a lower path or form. Of 53 routes that a test searched again, twice as hard and with other potentials, 4 ended with a saddle or a resting form over 0.1 eV lower, and 2 with one that much higher, by up to 23% of the barrier. Binding energies are less sure in proportion. The denser mesh moved 7 of them by 0.03 eV on average (9% of their size, and 0.06 eV at most), and the larger cells moved 10 by 0.04 eV (10%, and 0.14 eV at most).", "doubts": ["Some of these results are doubtful; see the notes after them."], "host": {"name": "Mo₃Al", "structure": "Cr₃Si type (A15)", "space_group": "Pm-3n (223)", "r²SCAN lattice constants, Å": [4.947, 4.947, 4.947], "r²SCAN bulk modulus, GPa": 235, "supercell": "128 sites, at least 13.99 Å from their images", "formation energy, eV per atom": {"r²SCAN": -0.26, "PBEsol": -0.24, "RPBE": -0.23, "optB86b-vdW": -0.23}, "r²SCAN mean Bader charges, e": {"Mo": -0.39, "Al": 1.18}, "r²SCAN chemical potentials, in eV from the pure elements'": {"Mo-rich": {"Mo": 0.0, "Al": -1.03}, "Al-rich": {"Mo": -0.34, "Al": 0.0}}}, "values": {"migration barrier, eV": {"r²SCAN": 2.91, "PBEsol": 2.97, "RPBE": 2.68, "optB86b-vdW": 2.81}, "vacancy's formation energy, eV": {"against pure Mo": {"r²SCAN": 3.36, "PBEsol": 3.35, "RPBE": 3.05, "optB86b-vdW": 3.2}, "Mo-rich": {"r²SCAN": 3.36, "PBEsol": 3.35, "RPBE": 3.05, "optB86b-vdW": 3.2}, "Al-rich": {"r²SCAN": 3.02, "PBEsol": 3.03, "RPBE": 2.74, "optB86b-vdW": 2.9}}, "activation energy with equilibrium vacancies, eV": {"Mo-rich": {"PBEsol": 5.01, "RPBE": 4.52, "optB86b-vdW": 4.74}, "Al-rich": {"PBEsol": 4.69, "RPBE": 4.21, "optB86b-vdW": 4.44}}, "r²SCAN binding energy of a pair 4.63 Å apart, partly with the quicker settings, eV": 0.06, "the path's highest hop that moves the guest": {"in which": "the guest moves 2.95 Å", "its top over the lowest pair, eV": {"r²SCAN": 2.2, "PBEsol": 2.16, "RPBE": 2.0, "optB86b-vdW": 2.06}}, "directions": "That barrier is for travel in all three dimensions."}, "rates": {"about": "Each is log₁₀ of a rate in s⁻¹, as ν exp(−E/kT) with that functional's energy. ν is 3.7 THz, the frequency in a sine-shaped well of the limiting hop's r²SCAN height, length and mass. That leaves out the entropy and the number of equivalent hops, which can add two or more decades, and an error of 0.1 eV is 0.75 decades at 400 °C.", "one pair's passages over the highest saddle": {"100 °C": {"r²SCAN": -26.7, "PBEsol": -27.5, "RPBE": -23.6, "optB86b-vdW": -25.4}, "400 °C": {"r²SCAN": -9.2, "PBEsol": -9.6, "RPBE": -7.5, "optB86b-vdW": -8.5}, "800 °C": {"r²SCAN": -1.1, "PBEsol": -1.4, "RPBE": -0.0, "optB86b-vdW": -0.6}}}, "the lowest form, in r²SCAN": {"form": "The guest is on a site of Al, 0.06 Å from its centre. Empty or shared site: Mo (2.8 Å from the guest). An atom of Al (2.7 Å from the guest) stands on a site of Mo.", "guest's nearest atoms' distances, Å": {"Al": [2.69], "Mo": [2.71, 2.71, 2.71, 2.73, 2.73, 2.73, 2.77, 2.78, 2.78, 2.78]}, "guest's Bader charge, e": -0.83, "guest's Bader volume, Å³": 17.3, "guest's moment, μB": 0.0, "relaxation volume, Å³": -5.8, "atoms around the guest (x y z from it, Å)": "Al -1.06 0.00 -2.47; Mo 1.19 0.00 2.44; Mo 2.42 -1.23 -0.02; Mo 2.42 1.23 -0.01; Mo -1.28 0.00 2.41; Mo -0.05 2.45 1.21; Mo -0.05 -2.45 1.21; Mo -0.06 2.47 -1.27; Mo -0.06 -2.47 -1.27; Mo -2.50 -1.23 -0.06; Mo -2.50 1.23 -0.06"}, "the highest saddle, in r²SCAN": {"on a hop in which": "an atom of Mo moves 3.06 Å", "that atom's nearest atoms' distances, Å": {"Si": [2.44], "Mo": [2.46, 2.53, 2.99, 3.13], "Al": [2.52, 2.67]}, "guest's nearest atoms' distances, Å": {"Mo": [2.44, 2.57, 2.58, 2.63, 2.65, 2.68, 2.72, 2.72, 2.74, 2.86], "Al": [3.16]}, "guest's Bader charge, e": -0.67, "guest's Bader volume, Å³": 14.8, "guest's moment, μB": 0.0, "relaxation volume, Å³": -3.4, "atoms around the guest (x y z from it, Å)": "Mo -1.83 -1.36 0.86; Mo 2.30 -0.13 -1.15; Mo 1.04 2.36 0.08; Mo -0.20 1.11 -2.38; Mo 2.28 -0.14 1.34; Mo 0.83 -2.54 0.19; Mo -0.21 -1.38 -2.33; Mo -1.46 2.30 0.08; Mo -0.25 1.08 2.51; Mo -2.64 -0.07 -1.08; Al -0.03 -1.41 2.83"}, "path": {"about": "Energies here are r²SCAN's with the quicker settings, over form A, which is the lowest with the final ones. These hops can be repeated without end, and each round advances the guest by 2.86 Å along [1 -1 -1] on average.", "forms": {"A": {"energy, eV": 0.0, "form": "The guest is on a site of Al, 0.06 Å from its centre. Empty or shared site: Mo (2.8 Å from the guest). An atom of Al (2.7 Å from the guest) stands on a site of Mo."}, "B": {"energy, eV": 0.36, "form": "The guest is on a site of Al, 0.05 Å from its centre. Empty or shared site: Mo (2.8 Å from the guest). An atom of Al (2.9 Å from the guest) stands on a site of Mo."}, "C": {"energy, eV": 0.37, "form": "The guest is on a site of Al, 0.03 Å from its centre. Empty or shared site: Mo (2.7 Å from the guest). An atom of Al (2.8 Å from the guest) stands on a site of Mo."}, "D": {"energy, eV": 1.83, "form": "The guest is on a site of Mo, 0.27 Å from its centre. Empty or shared site: Al (2.9 Å from the guest). An atom of Al (3.4 Å from the guest) stands on a site of Mo."}, "E": {"energy, eV": 0.91, "form": "The guest is on a site of Mo, 0.21 Å from its centre. Empty site: Mo (3.2 Å from the guest)."}}, "hops": [{"from": "B", "to": "C", "in which": "an atom of Mo moves 3.06 Å", "top, eV": 2.86}, {"from": "C", "to": "B", "in which": "an atom of Al moves 3.18 Å", "top, eV": 1.99}, {"from": "B", "to": "D", "in which": "the guest moves 2.95 Å", "top, eV": 2.2}, {"from": "D", "to": "E", "in which": "an atom of Al moves 2.74 Å", "top, eV": 2.41}, {"from": "E", "to": "E", "in which": "an atom of Mo moves 2.28 Å", "top, eV": 2.17}, {"from": "E", "to": "D", "in which": "an atom of Al moves 2.74 Å", "top, eV": 2.41}, {"from": "D", "to": "B", "in which": "the guest moves 2.95 Å", "top, eV": 2.2}, {"from": "B", "to": "B", "in which": "an atom of Mo moves 2.21 Å", "top, eV": 1.46}]}, "notes_on_the_results": {"doubts": ["A host atom's hop limits the path, and atoms can take wrong sites well under its top. Cycles with two host atoms on wrong sites weren't tried, so the barrier is an upper bound.", "The host's atoms are arranged otherwise in the lowest pair than round the lone vacancy. The other methods take r²SCAN's choice for each, which may itself make their binding energies differ."]}, "run_times": ["r²SCAN relaxation of the perfect supercell, in our DFT code (128 atoms): 73 s on 16 vCPUs (AMD EPYC).", "r²SCAN single points at the full cutoff, on the fine mesh with a search for lower electronic states, and on the coarse mesh, in our DFT code, 6 runs (127 to 128 atoms): 38 to 49 s each on one H100.", "single points in PBEsol, RPBE, optB86b-vdW, in our DFT code, 4 runs (127 to 128 atoms): 11 to 22 s each on one H100.", "relaxations of a reference crystal or molecule in each functional, in our DFT code, 8 runs (1 to 8 atoms): 5 to 21 s each on 8 vCPUs (AMD EPYC).", "a search for forms and paths with the learned potential PET-MAD-S 1.6, which only proposes structures (127 atoms): 1,735 s on 8 vCPUs (AMD EPYC).", "a stretch of the search for the lowest path, which is many r²SCAN relaxations and elastic bands, in our DFT code (127 atoms): 290 s on one H100.", "a search for single sites' forms with the learned potential PET-MAD-S 1.6, which only proposes structures, 2 runs (127 to 128 atoms): 139 to 300 s each on 4 vCPUs (AMD EPYC).", "r²SCAN relaxations of one site, in our DFT code, 2 runs (127 to 128 atoms): 181 to 239 s each on 8 vCPUs (AMD EPYC, Intel Xeon 6975P-C)."]}